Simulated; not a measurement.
{"formula": "BaSrSi", "space_group": "Pnma", "property": "effective masses", "method": {"name": "r²SCAN without spin–orbit coupling or phonons, as the bare bands' conductivity masses, averaged over each edge's carriers at 300 K", "program": "The DFT code and BoltzTraP2 26.3.1"}, "notes": ["A carrier's mass is the harmonic mean over directions.", "The distance to the next band is the least at one k-point, among the states within 0.1 eV of the edge."], "caution": "Some of these results are doubtful; see the notes after them.", "structure": {"cell": {"a": 8.598, "b": 5.25, "c": 9.614}, "sites": [["Ba", "4c", 0.0259, 0.25, 0.1754], ["Sr", "4c", 0.1447, 0.25, 0.579], ["Si", "4c", 0.2671, 0.25, 0.8971]], "relaxed_in": "r²SCAN", "starting_structure": "a calculated one from the Alexandria database"}, "values": {"electron_mass_mₑ": 0.18, "electron_masses_by_direction_mₑ": {"along b": 0.082, "along a": 0.39, "along c": 0.48}, "electron_density_of_states_mass_mₑ": 0.22, "effective_density_of_conduction_states_at_300_K_per_cm3": 2.6e+18, "conduction_bottom_at": "Γ", "distance_to_the_next_conduction_band_eV": 0.58, "hole_mass_mₑ": 0.25, "hole_masses_by_direction_mₑ": {"along b": 0.098, "along a": 0.96, "along c": 1.5}, "hole_density_of_states_mass_mₑ": 0.47, "effective_density_of_valence_states_at_300_K_per_cm3": 8.1e+18, "valence_top_at": "Γ", "distance_to_the_next_valence_band_eV": 0.22}, "ground_state": {"method": "r²SCAN", "program": "dft", "energy_above_hull_meV_per_atom": 0, "magnetic_order": "none"}, "notes_on_the_results": {"notes": ["The gap of these bands, 0.16 eV, is well under HSE06's with spin–orbit coupling, 0.35, so a light band's mass is probably too light.", "The remaining notes are on the crystal's structure and ground state.", "Learned potentials relaxed some other structures of this formula and put them higher, and DFT didn't calculate them, so one may still be lower.", "In r²SCAN, a gap as narrow as this crystal's is often half the real one, or less."], "on_the_method": {"known_error": "These bands' gap is far from HSE06's, which our tests don't cover, and a light band's mass can then be off by a factor of two or more."}}, "run_times": {"this_property": ["r²SCAN single point with band energies, 6 runs (12 atoms, 54 k-points): from 8 s (bands at 35 k-points) to 15 s (bands at 320 k-points) on 16 vCPUs (AMD EPYC), summing to 77 s.", "BoltzTraP2, band interpolation and Boltzmann transport (12 atoms, 5 bands, 343 irreducible k-points): 12 s on 4 vCPUs (Intel Xeon).", "Together these used 21 vCPU-minutes."]}}